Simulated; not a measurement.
{"formula": "CsLi2OsBr8", "space_group": "P-1", "property": "magnetic ground state among collinear orders", "method": {"name": "r²SCAN+rVV10", "program": "dft", "known_error": "On insulators without a U in our tests, it told rightly whether a magnet has a net moment or is an antiferromagnet in 124 of 135, missed measured ordered moments by 0.4 μB on average, and gave an order to 9 of 22 that really have none. Its competing phases and elements may have used any of our builds. Put on one zero, their energies agreed within 0.13 meV per atom in nine of ten, but about one magnetic run in fifty ended in another state."}, "notes": ["The moments are spins alone, and a site's is that within a sphere whose radius is about 0.4 of its atom's shortest bond. That holds only a third to three quarters of a 4d or 5d ion's spin.", "A label such as Br1 counts that element's sites, in the structure's order.", "The values with spin–orbit coupling rest on a further run, with no atom moved and the spins started along c. All the others leave it out.", "Without a U, the gap in r²SCAN+rVV10 of a compound with moments on an open d shell can be several times too narrow.", "With spin–orbit coupling a gap in r²SCAN+rVV10 is usually too narrow, so it needn't be nearer the real one than the gap without.", "The magnetic orders were compared without spin–orbit coupling, which is strong on Os, and can change which is lowest."], "caution": "Some of these results are doubtful; see the notes after them.", "values": {"magnetic_order": "antiferromagnetic", "kind_of_order_is_decided_in_this_method": true, "net_moment_μB_per_formula_unit": 0.0, "site_moments_μB": {"Os": [1.62, -1.62], "Br1": [0.05, -0.05], "Br2": [0.14, -0.14], "Br3": [0.05, -0.05]}, "with_spin_orbit": {"sizes_of_spin_moments_μB": {"Os": 1.53}}, "without_it_on_the_same_k_points": {"sizes_of_spin_moments_μB": {"Os": 1.62}}, "list_of_orders": [{"order": "the ground state's order (spins opposed in all of the Os–Os pairs at 6.56 Å, all at 6.78 Å and none at 8.29 Å)", "energy_meV_per_magnetic_atom": -21}, {"order": "spins opposed in all of the Os–Os pairs at 6.56 Å, all at 6.78 Å and all at 8.29 Å", "energy_meV_per_magnetic_atom": -19.9}, {"order": "spins opposed in all of the Os–Os pairs at 6.56 Å, none at 6.78 Å and none at 8.29 Å", "energy_meV_per_magnetic_atom": -13.0}, {"order": "spins opposed in all of the Os–Os pairs at 6.56 Å, none at 6.78 Å and all at 8.29 Å", "energy_meV_per_magnetic_atom": -11.5}, {"order": "parallel spins", "energy_meV_per_magnetic_atom": 0}]}, "structure": {"cell": {"a": 6.558, "b": 6.784, "c": 8.286, "alpha": 74.59, "beta": 85.22, "gamma": 83.88}, "sites": [["Cs", "1a", 0, 0, 0], ["Li", "2i", 0.4659, 0.4697, 0.8319], ["Os", "1g", 0, 0.5, 0.5], ["Br", "2i", 0.0719, 0.5416, 0.7788], ["Br", "2i", 0.2135, 0.1751, 0.5504], ["Br", "2i", 0.2999, 0.6939, 0.3732], ["Br", "2i", 0.4718, 0.2131, 0.1059]], "relaxed_in": "r²SCAN+rVV10", "starting_structure": "a calculated one from the Alexandria database"}, "ground_state": {"method": "r²SCAN+rVV10", "program": "dft", "energy_above_hull_meV_per_atom": 49}, "notes_on_the_results": {"notes": ["By their coarse meshes of k-points, the list's energies can be several meV off.", "Spins are opposed in all of the Os–Os pairs at 6.56 Å and in all at 6.78 Å. The spins form alternating (110) layers, 4.8 Å apart. With its spins parallel, the net moment is 3.00 μB per formula unit, which counts the spin outside the spheres too.", "This is the lowest state found from 13 collinear starts. The list's distances and energies, per Os, are from rougher runs with fewer k-points, on the structure relaxed from parallel spins. With the full k-points, and relaxed only where that promised a gain, this state lies 20 meV per Os below parallel spins. Relaxing this order promised next to no gain, so its structure is the one to which the parallel start relaxed. The list leaves out further states, from −9.7 up."]}}